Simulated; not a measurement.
{"formula": "Sc2CoPt", "space_group": "Fm-3m", "property": "magnetic moments under pressure", "method": {"name": "r²SCAN, from cells of slightly less and more volume with the shape and atoms relaxed, at 0 K", "program": "dft", "known_error": "In our tests of r²SCAN on three strongly magnetic metals, the net moment's fall with pressure was within 12% of the measured one in two of them, but three times too small in YFe₂, and in 29 crystals whose d ln m/d ln V was 1 or more, another meta-GGA found no magnetic order in half, and typically differed by a factor of two in the rest."}, "notes": ["The values leave out spin–orbit coupling.", "The remaining notes are on the crystal's structure and ground state.", "r²SCAN can give a metal moments that are too large, or that the real one lacks, and can choose the wrong order."], "structure": {"cell": {"a": 6.456}, "sites": [["Sc", "8c", 0.25, 0.25, 0.25], ["Co", "4a", 0, 0, 0], ["Pt", "4b", 0.5, 0.5, 0.5]], "relaxed_in": "r²SCAN", "starting_structure": "a calculated one from the Materials Project"}, "values": {"log_moment_slope_with_log_volume": 1.13, "hydrostatic_bulk_modulus_GPa": 127}, "ground_state": {"method": "r²SCAN", "program": "dft", "energy_above_hull_meV_per_atom": 0, "magnetic_order": "ferromagnetic"}, "notes_on_the_results": {"notes": ["With 2% less and more volume (steps of 0.02 in ln V), and the shape and atoms relaxed, in the same magnetic order, the pressure changes by +2.65 and −2.43 GPa, which is a bulk modulus of 127 GPa.", "The integral of the spin density's size, which is 0.62 μB per atom, changes by −2.29% when squeezed and by +2.25% when stretched, so d ln m/d ln V is 1.13. The net moment changes by +0.003 and −0.003 μB per formula unit."]}, "run_times": {"this_property": ["r²SCAN relaxation in a fixed cell, 3 runs (4 atoms, 15×15×15 k-mesh, spin-polarised, 1 step): 9 to 11 s each on 16 vCPUs (Intel Xeon), summing to 30 s."]}}